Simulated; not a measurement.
{"formula": "ZrGa2", "space_group": "I4_1/amd", "property": "orbital make-up of the electronic states", "method": {"name": "r²SCAN, with Löwdin's projections of the states", "program": "our DFT code", "known_error": "In our tests on 61 crystals, our DFT code and VASP agreed within 0.05 eV on a centre and 1 point on a share nine times in ten, but another choice of orbitals often changes a share by 10 to 60% of itself, and typically moves a centre by 0.1 eV, or by 0.3 for an early metal's d and 0.7 for a metal's p."}, "notes": ["Our DFT code projects the states on free atoms' orbitals, made orthogonal by Löwdin's method, and our own script averages over energy, so counts and shares are approximate.", "A shell's centre is the mean energy of the middle 80% of its filled states, over all its element's atoms, and its marks are the means around their 10% and 90% points. Its count includes its share of the bonds, so a formally empty shell has one too.", "Energies are from the Fermi level, and states are counted down to −17 eV. A shell may have gaps between its marks, so its centre is a mean and needn't be a level. Weight in a distant band can pull a mark far out, and the centre too.", "Densities of states are of both spins, and are converged to about 5%, except beside narrow peaks and in dips. Those at the Fermi level are averaged over about 0.1 eV, so beside a steep edge they take in its tail.", "The rest of the states lies in shells that aren't named, such as most elements' outer s, or in no orbital, as between the atoms. Most metals' empty p shells aren't projected on, so their neighbours' counts and shares take in part of that weight."], "structure": {"origin_choice": 2, "cell": {"a": 4.061, "c": 25.722}, "sites": [["Zr", "8e", 0, 0.25, 0.3003], ["Ga", "8e", 0, 0.25, 0.1245], ["Ga", "8e", 0, 0.25, 0.7863]], "relaxed_in": "r²SCAN", "starting_structure": "a calculated one from the Alexandria database"}, "values": {"filled_shells": {"Zr 4d": {"electrons_per_atom": 3.2, "centre_eV": -2.34, "lower_mark_eV": -6.2, "upper_mark_eV": -0.6}, "Ga 4s": {"electrons_per_atom": 1.1, "centre_eV": -6.62, "lower_mark_eV": -9.5, "upper_mark_eV": -2.9}, "Ga 4p": {"electrons_per_atom": 2.1, "centre_eV": -3.41, "lower_mark_eV": -8.0, "upper_mark_eV": -1.0}}, "states_at_the_fermi_level_per_eV_per_atom": 0.33, "mean_states_per_eV_per_atom_in_ranges_from_the_fermi_level": {"−1.5 to 0 eV": 0.43, "−0.3 to 0 eV": 0.32, "0 to 0.3 eV": 0.3, "0 to 1.5 eV": 0.4}, "shares_at_the_fermi_level_percent": {"Zr 4d": 57, "Ga 4p": 29, "Ga 4s": 11, "the rest": 3}, "states_at_the_fermi_level_per_eV_per_atom_of_its_element": {"Zr 4d": 0.57, "Ga 4s": 0.054, "Ga 4p": 0.15}}, "ground_state": {"method": "r²SCAN", "program": "our DFT code", "energy_above_hull_meV_per_atom": 30, "magnetic_order": "none"}, "notes_on_the_results": {"notes": ["Within 1.5 eV of the Fermi level the density of states, per eV and atom and averaged over about 0.1 eV, is highest (0.64) at −1.35 eV. Within 1.5 eV of the Fermi level it is lowest (0.26) at +0.30 eV.", "The remaining notes are on the crystal's structure and ground state.", "The crystal lies 30 meV per atom above another structure of this formula, one from our own calculations in space group Imma."]}, "run_times": {"this_property": ["Our DFT code, r²SCAN single point with density of states (12 atoms, 9×9×9 k-mesh, 16×16×16 k-mesh for the density of states): 80 s on 16 vCPUs (Intel Xeon)."]}}